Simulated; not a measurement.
{"formula": "RbMg4Tl5", "space_group": "P4/mmm", "property": "plasma frequency and Fermi velocity", "method": {"name": "r²SCAN", "program": "The DFT code and BoltzTraP2 26.3.1", "known_error": "In our tests on 28 metals, its plasma frequencies missed the measured ones by 13% in the median and were mostly too high, most of all in the magnets Fe and FeSn, at 1.7 and 2.6 times the measured."}, "notes": ["BoltzTraP2 interpolated the bands from 9738 irreducible k-points. The sums over the Fermi surface are at 300 K, without spin–orbit coupling. The plasma frequency is Drude's, unscreened. All electrons are taken to have one mean free path λ, which isn't calculated. Correlations that make electrons heavier are left out."], "structure": {"cell": {"a": 3.729, "c": 19.201}, "sites": [["Rb", "1a", 0, 0, 0], ["Mg", "2g", 0, 0, 0.2291], ["Mg", "2g", 0, 0, 0.4096], ["Tl", "1d", 0.5, 0.5, 0.5], ["Tl", "2h", 0.5, 0.5, 0.1394], ["Tl", "2h", 0.5, 0.5, 0.319]], "relaxed_in": "r²SCAN", "starting_structure": "a calculated one from the Alexandria database"}, "values": {"plasma_frequency_eV": 5.99, "rms_fermi_velocity_1e5_m_per_s": 10.5, "resistivity_times_mean_free_path_1e-16_ohm_m2": 16.0, "lowest_plasma_frequency_eV": 2.29, "highest_plasma_frequency_eV": 7.16, "resistivity_times_mean_free_path_along_best_axis_1e-16_ohm_m2": 11.7, "resistivity_times_mean_free_path_along_worst_axis_1e-16_ohm_m2": 61.4}, "ground_state": {"method": "r²SCAN", "program": "dft", "energy_above_hull_meV_per_atom": 23, "magnetic_order": "none"}, "notes_on_the_results": {"notes": ["The plasma frequency is 7.16 eV in the ab plane and 2.29 along c, with a root mean square of 5.99. On their own k-mesh, these sums have 0.33 states per eV and atom at the Fermi level.", "The resistivity times λ is 11.7 × 10⁻¹⁶ Ω m² in the ab plane and 61.4 along c, with a harmonic mean of 16.0."]}, "run_times": {"this_property": ["r²SCAN single point with band energies (10 atoms, 162 k-points, bands at 45 k-points): 9 s on 4 vCPUs (AMD EPYC).", "r²SCAN single point with band energies, 17 runs (10 atoms, 162 k-points): from 8 s (bands at 100 k-points) to 66 s (bands at 1,836 k-points) on 16 vCPUs, summing to 7.7 min.", "BoltzTraP2, band interpolation and Boltzmann transport, 5 runs (10 atoms): from 9 s (10 bands, 45 irreducible k-points) to 30 s (12 bands, 546 irreducible k-points) on 4 vCPUs (AMD EPYC), summing to 1.8 min.", "BoltzTraP2, band interpolation and Boltzmann transport, 2 runs (10 atoms, 12 bands): 77 s (3,672 irreducible k-points) and 8.4 min (9,738 irreducible k-points) on 32 vCPUs (AMD EPYC).", "Together these used 7.4 vCPU-hours."]}}